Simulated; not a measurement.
{"formula": "MgHgSe2", "space_group": "Cm", "property": "refractive index and optical absorption", "method": {"name": "r²SCAN+rVV10 by independent particles, moved to HSE06's gap, without excitons, local fields, phonons or spin–orbit coupling", "program": "dft", "known_error": "In our tests on 54 crystals with direct gaps over 1.2 eV, it missed the refractive index measured below the gap by 3% on average, while Abbe numbers were about a quarter too high, and absorption near the edge was often only half the measured."}, "notes": ["If p, d or f levels of Hg form a band edge, spin–orbit coupling mixes them, which can shrink the spread between polarisations.", "The onsets share the error of HSE06's gap. In our tests on 150 semiconductors to which it gave 1 to 4 eV, HSE06 missed the measured gap by 0.3 eV on average, and was up to about 1 eV too narrow in ionic ones.", "The remaining notes are on the crystal's structure and ground state.", "Without spin–orbit coupling, a narrow gap in r²SCAN+rVV10 of a compound of Sb, Te, Hg or Tl can be too wide as well as too narrow."], "caution": "Some of these results are doubtful; see the notes after them.", "structure": {"cell": {"a": 7.422, "b": 3.966, "c": 7.361, "beta": 113.04}, "sites": [["Mg", "2a", 0, 0, 0], ["Hg", "2a", -0.0147, 0, 0.4928], ["Se", "2a", 0.2511, 0, 0.8348], ["Se", "2a", 0.625, 0, 0.2738]], "relaxed_in": "r²SCAN+rVV10", "starting_structure": "a calculated one from the Alexandria database"}, "values": {"refractive_index_at_long_wavelengths": 2.76, "electronic_permittivity": 7.6, "refractive_index_at_589_nm": 3.16, "refractive_index_at_589_nm_by_polarisation": {"along b": 2.67, "at 33° from c": 2.78, "at 56° from a": 3.89}, "birefringence_at_long_wavelengths": 0.819, "birefringence_at_589_nm": 1.225, "abbe_number": null, "onset_of_direct_absorption_at_1_per_μm_eV": 1.67, "onset_above_band_gap_eV": 0.13, "onset_of_direct_absorption_at_10_per_μm_eV": 2.63, "direct_absorption_at_589_nm_per_μm": 4.9, "efficiency_of_an_ideal_solar_cell_0.5_μm_thick_by_direct_absorption_percent": 26.4}, "ground_state": {"method": "r²SCAN+rVV10", "program": "dft", "energy_above_hull_meV_per_atom": 58, "magnetic_order": "none"}, "notes_on_the_results": {"notes": ["Every transition is moved up by 0.40 eV, which makes the least direct gap 1.58 eV, as in HSE06. The band gap in HSE06 is 1.54 eV, and without phonons nothing is absorbed between the two.", "The transition across r²SCAN+rVV10's least direct gap, at Γ, is allowed: its Kane energy 2|p|²/m is 3.01 eV, as a mean over polarisations.", "Some polarisation reaches 1 per μm at 1.59 eV, and at 1.97 eV all of them do, a spread of 0.38 eV. The first polarisation lies at 12° from c and the last along b, 90° apart.", "Up to 9 eV, the mean ε₂, smoothed by 0.1 eV, has peaks of 10 at 3.5 eV, 8.6 at 6.0 eV and 7.8 at 7.0 eV.", "Light of 589 nm lies above the direct gap, so the index there is the real part of a complex one, which we haven't tested and which can change fast with the wavelength. The mean index rises by 0.1482 from 656 to 486 nm, for an Abbe number of 14.6, which doesn't count, since the crystal absorbs at or near those wavelengths.", "Sunlight (AM1.5G) offers 27.7 mA/cm² above the band gap of 1.54 eV, of which a film 500 nm thick on a mirror, with no reflection at its front, absorbs 23.2. With only the radiative loss of a perfect absorber with that gap, a film's efficiency would be 26.4%.", "Spin–orbit coupling, which is left out, narrows the least direct gap by 0.08 eV, and may move the onsets by as much.", "The remaining notes are on the crystal's structure and ground state.", "Another structure of this formula, one from Alexandria in space group Pmn2_1, lies 24 meV per atom below the crystal."]}, "run_times": {"this_property": ["HSE06 single point with band energies (4 atoms, 192 k-points, bands at 4 k-points): 16 s on 16 vCPUs (AMD EPYC).", "r²SCAN+rVV10 single point with independent-particle optics (4 atoms, 192 k-points, 50 bands, k·p interpolation between the k-points): 35 s on 4 vCPUs (AMD EPYC).", "r²SCAN+rVV10 single point with independent-particle optics (4 atoms, 192 k-points, 1 k-point for the optics, 7 empty bands): 21 s on 4 vCPUs (AMD EPYC).", "Together these used 8.0 vCPU-minutes."]}}